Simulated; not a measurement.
{"formula": "LiLaNp2O8", "space_group": "Cmmm", "property": "relaxed structure and formation energy", "method": {"name": "r²SCAN+U (U = 1 eV on Np)", "program": "dft", "known_error": "On 18 oxides and halides of Np and Pu in our tests, each left out of the fit of its elements' energies, it missed measured formation enthalpies by 0.04 eV per atom on average, but, partly against estimated enthalpies, it put some halides 0.05 to 0.27 too low."}, "notes": ["A learned potential took the relaxation's first steps, and DFT finished it. No distortion of lower symmetry was looked for, except any that an order of spins or orbitals brings, so the crystal may be unstable against one.", "The values with spin–orbit coupling rest on a further run, with no atom moved and the spins started along c. All the others leave it out.", "The hull is built from a list of measured and predicted phases of these elements, in the same method. Most of those were relaxed by a learned potential and then loosely by DFT, which in a few left the potential's cell as it was.", "The energies of the metals with a U, and of O₂, F₂ and Cl₂, each have a shift that is fitted to measured formation enthalpies.", "A label such as O1 counts that element's sites, in the structure's order.", "The formation energy is relative to bcc Li, double hcp La, Np's fitted energy and O₂'s fitted energy.", "Our list of phases has no other structure of this formula, so none was compared.", "The moments on neptunium are the spins alone, without the orbital moment, which opposes the spin and is usually as large or larger. The real moments on neptunium, and their order, may be quite different, or they may vanish.", "Neptunium has no stable isotope, so this crystal is radioactive.", "The formation energy isn't corrected for spin–orbit coupling.", "In our tests on NpO₂ and PuO₂, the gap in r²SCAN+U was 0.9 to 1.4 eV too narrow (against the measured gaps in McCleskey et al., J. Appl. Phys. 113, 013515, 2013).", "With spin–orbit coupling a gap in r²SCAN+U is usually too narrow, so it needn't be nearer the real one than the gap without.", "r²SCAN+U can choose the wrong magnetic order, or give one to a crystal that really has none."], "caution": "Some of these results are doubtful; see the notes after them.", "values": {"formation_energy_eV_per_atom": -3.013, "energy_above_hull_meV_per_atom": 56, "band_gap_eV": 2.06, "gap_is_direct": true, "least_direct_gap_eV": 2.06, "density_g_per_cm3": 7.03, "volume_Å3_per_atom": 14.73, "magnetic_order": "antiferromagnetic", "kind_of_order_is_decided_in_this_method": true, "net_moment_μB_per_formula_unit": 0.0, "band_gap_with_spin_orbit_eV": 1.64, "dimensions_of_bonding": 3, "is_polar": false, "nearest_neighbours_Å": {"Np–O": 1.92, "Li–O": 2.24, "La–O": 2.39}, "neighbours": {"Li": "6 O (4 at 2.24 and 2 at 2.40 Å) [LiO₆ octahedron, angles 85 to 95°]", "La": "6 O (2 at 2.39 and 4 at 2.40 Å) [LaO₆ octahedron, angles 78 to 102°]", "Np": "6 O (2 at 1.92, 2 at 2.12 and 2 at 2.23 Å) [NpO₆ octahedron, uneven bonds, angles 71 to 107°]", "O1": "2 Np at 2.12 Å (106° apart) and 1 Li at 2.40 Å", "O2": "2 Np at 2.23 Å and 1 La at 2.39 Å", "O3": "1 Np at 1.92 Å, 1 Li at 2.24 Å and 1 La at 2.40 Å"}, "shortest_distances_of_other_pairs_Å": {"Np–Np": 3.37, "Li–La": 3.5, "Li–Np": 3.82, "La–Np": 3.88}, "lowest_mixture_of_other_formulas": [{"formula": "La2Np2O9", "space_group": "P-1", "share_of_atoms": 0.542, "formation_energy_eV_per_atom": -3.322, "structure_is_by_analogy": true}, {"formula": "Li2NpO4", "space_group": "Pnma", "share_of_atoms": 0.292, "formation_energy_eV_per_atom": -2.728, "structure_is_by_analogy": true}, {"formula": "NpO3", "space_group": "I4/mcm", "share_of_atoms": 0.167, "formation_energy_eV_per_atom": -2.846, "structure_is_by_analogy": true}], "energy_above_that_mixture_meV_per_atom": 56}, "structure": {"cell": {"a": 6.862, "b": 7.357, "c": 7.002}, "sites": [["Li", "2a", 0, 0, 0], ["La", "2d", 0, 0, 0.5], ["Np", "4l", 0, 0.5, 0.2406], ["O", "4i", 0, 0.3261, 0], ["O", "4j", 0, 0.3252, 0.5], ["O", "8o", 0.2209, 0, 0.2349]], "relaxed_in": "r²SCAN+U (U = 1 eV on Np)", "before_relaxation": {"source": "a calculated one from the Alexandria database", "space_group": "Cmmm", "cell": {"a": 6.95, "b": 7.445, "c": 7}, "sites": [["Li", "2a", 0, 0, 0], ["La", "2d", 0, 0, 0.5], ["Np", "4l", 0, 0.5, 0.2421], ["O", "4i", 0, 0.3289, 0], ["O", "4j", 0, 0.326, 0.5], ["O", "8o", 0.22, 0, 0.2368]]}}, "notes_on_the_results": {"notes": ["Through its 6 O, Li shares edges with 2 La, and corners with 8 Np. Through its 6 O, La shares edges with 2 Li, and corners with 8 Np. Through its 6 O, Np shares edges with 2 Np, and corners with 4 Li and 4 La.", "Occupations of the f shells' natural orbitals, out of 1 for each spin, with U = 1 eV on Np: Np, majority 1.00, 0.49, 0.32, 0.25, 0.16, 0.14, 0.10 and minority 0.40, 0.24, 0.19, 0.15, 0.11, 0.10, 0.01. These 5f orbitals are found without spin–orbit coupling, which would mix them, so the real states are combinations of them.", "The electrons with a U may settle in several states, and this is the lowest that a search found in this cell.", "The band gap is direct, at Γ. The conduction bands are as low at the zone-boundary point k = (0, 1, 0), to within 0.01 eV. Here k is in the reciprocal axes of the conventional cell."]}, "run_times": {"relaxation_and_ground_state": ["The learned potential PET-OMat, first guess at the structure, which DFT may not use (12 atoms): 10 s on 4 vCPUs (AMD EPYC).", "r²SCAN+U single point, 17 runs: from 22 s (12 atoms, 60 k-points, light settings) to 3.2 min (12 atoms, 216 k-points, spin-polarised) on 4 vCPUs (Intel Xeon), summing to 17 min.", "r²SCAN+U single point, 5 runs (spin-polarised): from 21 s (12 atoms, 60 k-points) to 29 s (24 atoms, 32 k-points, light settings) on 16 vCPUs (Intel Xeon), summing to 1.9 min.", "r²SCAN+U search for the lowest filling of the orbitals, 2 runs (12 atoms, spin-polarised, light settings): 25 s (3×3×3 k-mesh) and 27 s (16 k-points) on 4 vCPUs (Intel Xeon).", "r²SCAN+U relaxation (12 atoms, 60 k-points, spin-polarised, 7 steps): 22 s on 16 vCPUs (AMD EPYC).", "r²SCAN+U single point with band energies, 2 runs (12 atoms, 216 k-points, spin-polarised): 23 s (bands at 79 k-points) and 46 s (bands at 8 k-points) on 16 vCPUs.", "r²SCAN+U single point with band energies (12 atoms, 32 k-points, bands at 11 k-points, spin-polarised): 61 s on 4 vCPUs (Intel Xeon).", "r²SCAN+U+SOC single point with band energies, 2 runs (12 atoms, 32 k-points): 51 s (bands at 11 k-points) and 7.9 min (with a search for the band edges over many further k-points) on 16 vCPUs (Intel Xeon).", "Together these used 4.5 vCPU-hours."]}}